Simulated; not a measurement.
{"formula": "Fe4Ni3Pt", "space_group": "Pmma", "property": "plasma frequency and Fermi velocity", "method": {"name": "r²SCAN", "program": "The DFT code and BoltzTraP2 26.3.1", "known_error": "In our tests on 28 metals, its plasma frequencies missed the measured ones by 13% in the median and were mostly too high, most of all in the magnets Fe and FeSn, at 1.7 and 2.6 times the measured."}, "notes": ["BoltzTraP2 interpolated the bands from 9552 irreducible k-points. The sums over the Fermi surface are at 300 K, without spin–orbit coupling. The plasma frequency is Drude's, unscreened. All electrons are taken to have one mean free path λ, which isn't calculated. Correlations that make electrons heavier are left out.", "These are the figures of the magnetic order that is given, and can change much with that order.", "The remaining notes are on the crystal's structure and ground state.", "r²SCAN puts the magnetic metals Cr, Fe and Co too low in energy beside many of their compounds, so one that has been made can seem unstable, most of all where that element is among its competing phases.", "r²SCAN can give a metal moments that are too large, or that the real one lacks, and can choose the wrong order."], "values": {"plasma_frequency_eV": 5.43, "rms_fermi_velocity_1e5_m_per_s": 4.62, "resistivity_times_mean_free_path_1e-16_ohm_m2": 10.0, "lowest_plasma_frequency_eV": 5.17, "highest_plasma_frequency_eV": 5.82, "resistivity_times_mean_free_path_along_best_axis_1e-16_ohm_m2": 8.34, "resistivity_times_mean_free_path_along_worst_axis_1e-16_ohm_m2": 11.8, "spin_polarisation_of_current_percent": 59}, "structure": {"cell": {"a": 8.378, "b": 5.139, "c": 4.429}, "sites": [["Fe", "4g", 0, 0.2402, 0], ["Fe", "4k", 0.25, 0.2406, 0.3361], ["Ni", "2c", 0, 0, 0.5], ["Ni", "2e", 0.25, 0, 0.835], ["Ni", "2f", 0.25, 0.5, 0.8499], ["Pt", "2d", 0, 0.5, 0.5]], "relaxed_in": "r²SCAN", "starting_structure": "a calculated one from the Alexandria database"}, "ground_state": {"method": "r²SCAN", "program": "dft", "energy_above_hull_meV_per_atom": 40, "magnetic_order": "ferromagnetic"}, "notes_on_the_results": {"notes": ["The plasma frequency is 5.82 eV along b, 5.27 along a and 5.17 along c, with a root mean square of 5.43.", "The resistivity times λ is 8.34 × 10⁻¹⁶ Ω m² along b, 10.5 along a and 11.8 along c, with a harmonic mean of 10.0.", "The mean plasma frequency is 4.84 eV for the majority spin and 2.45 eV for the minority spin, which add in squares. In these sums the two spins have 0.13 and 0.49 states per eV and atom, with root-mean-square velocities of 8.95 and 2.36 × 10⁵ m/s. With one relaxation time, the current's spin polarisation is 59%, in favour of the majority spin."]}, "run_times": {"this_property": ["r²SCAN single point with band energies, 75 runs (16 atoms, 448 k-points, spin-polarised): from 27 s (bands at 80 k-points) to 2.4 min (bands at 230 k-points) on 16 vCPUs, summing to 90 min.", "BoltzTraP2, band interpolation and Boltzmann transport, 4 runs (16 atoms): from 25 s (20 bands, 80 irreducible k-points) to 42 s (21 bands, 1,254 irreducible k-points) on 4 vCPUs (AMD EPYC), summing to 2.2 min.", "BoltzTraP2, band interpolation and Boltzmann transport, 2 runs (16 atoms, 21 bands): 63 s (3,450 irreducible k-points) and 7.6 min (9,552 irreducible k-points) on 32 vCPUs.", "Together these used 29 vCPU-hours."]}}